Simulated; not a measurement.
{"formula": "KPO3", "space_group": "P2_1/c", "property": "relaxed structure and formation energy", "method": {"name": "r²SCAN", "program": "dft", "known_error": "On oxides and halides in our tests, it missed measured formation enthalpies by 0.07 eV per atom and volumes by 1% on average. Its competing phases and elements may have used any of our builds. Put on one zero, their energies agreed within 0.13 meV per atom in nine of ten, but about one magnetic run in fifty ended in another state."}, "notes": ["A learned potential took the relaxation's first steps, and DFT finished it. No distortion of lower symmetry was looked for, except any that an order of spins or orbitals brings, so the crystal may be unstable against one.", "The hull is built from a list of measured and predicted phases of these elements, in the same method. Most of those were relaxed by a learned potential and then loosely by DFT, which in a few left the potential's cell as it was.", "A label such as K1 counts that element's sites, in the structure's order.", "The formation energy is relative to bcc K, black P (measured enthalpies usually start from red P or else from white P, which lies higher) and O₂ molecules.", "The gap in r²SCAN is typically 20 to 30% too narrow, by our tests."], "values": {"formation_energy_eV_per_atom": -2.446, "energy_above_hull_meV_per_atom": 0, "cohesive_energy_eV_per_atom": 5.0, "band_gap_eV": 5.92, "gap_is_direct": true, "least_direct_gap_eV": 5.92, "density_g_per_cm3": 2.47, "volume_Å3_per_atom": 15.89, "magnetic_order": "none", "dimensions_of_bonding": 3, "is_polar": false, "nearest_neighbours_Å": {"P–O": 1.48, "K–O": 2.6}, "neighbours": {"K1": "7 O at 2.67 to 3.46 Å [1 more O at 3.60 Å]", "K2": "7 O at 2.60 to 3.16 Å [1 more O at 3.43 Å]", "K3": "8 O at 2.73 to 3.36 Å [2 more O at 3.92 to 3.93 Å]", "P1, P2 and P3": "4 O at 1.48 to 1.63 Å", "O1, O2, O4, O5 and O7": "1 P at 1.48 to 1.49 Å and 3 K at 2.60 to 3.09 Å", "O3 and O9": "2 P at 1.62 to 1.63 Å (126 to 129° apart) and 1 K at 3.10 to 3.16 Å", "O6": "1 P at 1.49 Å and 3 K (1 at 2.68, 1 at 2.71 and 1 at 2.75 Å)", "O8": "2 P at 1.62 and 1.63 Å (125° apart) and 2 K at 3.36 and 3.46 Å"}, "shortest_distances_of_other_pairs_Å": {"K–P": 3.32, "K–K": 3.59}, "lowest_mixture_of_other_formulas": [{"formula": "K5P3O10", "space_group": "C2/c", "share_of_atoms": 0.514, "formation_energy_eV_per_atom": -2.455, "structure_is_by_analogy": true}, {"formula": "K2P4O11", "space_group": "C2", "share_of_atoms": 0.486, "formation_energy_eV_per_atom": -2.324, "structure_is_from": "our own calculations"}], "energy_above_that_mixture_meV_per_atom": -54}, "measured": ["Measured at an unlisted temperature: a = 7.350 Å, b = 11.965 Å, c = 11.929 Å and β = 114.85° (Bagieu-Beucher et al., Acta Crystallographica B, 1976; COD 1007002). The relaxed volume is 0.1% larger. In the measured cell, the relaxed fractional coordinates put every atom within 0.04 Å of its measured place.", "Measured on KPO3 (phase not stated): density 2.392 g/cm³.", "Measured on KPO3 (phase not stated): density 2.393 g/cm³.", "Measured on KPO3 (monoclinic, P21/c): formation enthalpy -1246 kJ/mol.", "Measured: volume 15.87 Å³/atom (diffraction)."], "structure": {"cell": {"a": 7.371, "b": 11.976, "c": 11.913, "beta": 114.96}, "sites": [["K", "4e", 0.0746, 0.1425, 0.4198], ["K", "4e", 0.2282, 0.082, 0.8784], ["K", "4e", 0.3056, 0.744, 0.9002], ["P", "4e", 0.2495, 0.171, 0.1769], ["P", "4e", 0.2825, 0.5715, 0.6541], ["P", "4e", 0.3914, 0.5549, 0.1638], ["O", "4e", 0.1037, 0.2379, 0.2045], ["O", "4e", 0.1526, 0.6617, 0.6644], ["O", "4e", 0.1614, 0.045, 0.1437], ["O", "4e", 0.2727, 0.5484, 0.0278], ["O", "4e", 0.2846, 0.5737, 0.2439], ["O", "4e", 0.3175, 0.2096, 0.0824], ["O", "4e", 0.36, 0.5768, 0.5576], ["O", "4e", 0.439, 0.1505, 0.3094], ["O", "4e", 0.4678, 0.5553, 0.79]], "relaxed_in": "r²SCAN", "before_relaxation": {"source": "a measured one from the Crystallography Open Database", "space_group": "P2_1/c", "cell": {"a": 7.35, "b": 11.965, "c": 11.929, "beta": 114.85}, "sites": [["K", "4e", 0.078, 0.1418, 0.4194], ["K", "4e", 0.2314, 0.0817, 0.8783], ["K", "4e", 0.303, 0.7431, 0.9002], ["P", "4e", 0.2511, 0.1719, 0.1754], ["P", "4e", 0.2807, 0.5707, 0.6537], ["P", "4e", 0.3926, 0.5547, 0.1641], ["O", "4e", 0.1062, 0.2388, 0.2022], ["O", "4e", 0.1512, 0.66, 0.6643], ["O", "4e", 0.1633, 0.046, 0.1427], ["O", "4e", 0.2781, 0.5482, 0.028], ["O", "4e", 0.2833, 0.5717, 0.2415], ["O", "4e", 0.32, 0.2103, 0.0812], ["O", "4e", 0.3581, 0.5775, 0.5575], ["O", "4e", 0.4413, 0.1523, 0.3076], ["O", "4e", 0.4653, 0.5551, 0.7891]]}}, "notes_on_the_results": {"notes": ["Its formula gives only the ratio of its atoms. Judged by their distances, some form P3O9 groups.", "Through its 4 O, each P shares corners with 2 P (P–O–P 125 to 129°). That count leaves out K.", "Another structure of this formula, one from the Materials Project in space group P2_1/c too, lies 5 meV per atom below the crystal, which counts as a tie, and its volume is about 2% larger.", "The relaxed crystal is itself among the listed phases, one from the Materials Project, and the Materials Project or the COD lists a sample in its space group.", "No moments survive from a start with parallel spins.", "The band gap is direct, at Γ. The valence bands are as high at the zone-boundary point k = (0.5, 0, 0), to within 0.01 eV. Here k is in the reciprocal axes of the conventional cell."]}, "run_times": {"relaxation_and_ground_state": ["The learned potential PET-MAD, first guess at the structure, which DFT may not use (60 atoms): 15 s on 4 vCPUs (Intel Xeon).", "r²SCAN single point, 2 runs (60 atoms): 33 s (40 k-points) and 63 s (12 k-points, spin-polarised) on 16 vCPUs (Intel Xeon).", "r²SCAN relaxation (60 atoms, 12 k-points, 7 steps): 26 s on 16 vCPUs (Intel Xeon).", "r²SCAN single point with band energies, 2 runs (60 atoms, 12 k-points): 22 s (bands at 11 k-points) and 38 s (bands at 59 k-points) on 16 vCPUs (Intel Xeon).", "Together these used 50 vCPU-minutes."]}}